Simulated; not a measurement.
{"formula": "CaLaNi2Pt6B2", "space_group": "Cmmm", "property": "magnetic ground state among collinear orders", "method": {"name": "r²SCAN", "program": "dft", "known_error": "On metals of V to Ni other than oxides and halides in our tests, it told rightly whether a magnet has a net moment or is an antiferromagnet in 82 of 96, made strong magnets' net moments 14% too large on average, and gave moments to 13 of 22 that have no magnetic order. Its competing phases and elements may have used any of our builds. Put on one zero, their energies agreed within 0.13 meV per atom in nine of ten, but about one magnetic run in fifty ended in another state."}, "notes": ["The moments are spins alone, and a site's is that within a sphere whose radius is about 0.4 of its atom's shortest bond.", "A label such as Pt2 counts that element's sites, in the structure's order.", "The values with spin–orbit coupling rest on a further run, with no atom moved and the spins started along c. All the others leave it out.", "Plain r²SCAN's moments in the antiferromagnetic metals that we tested were about right where the measured ones are large, but 1 to 2 μB too high where those are about 2 μB or less. Plain r²SCAN also gives moments, small or large, to many metals that have no magnetic order."], "caution": "Some of these results are doubtful; see the notes after them.", "structure": {"cell": {"a": 5.494, "b": 9.48, "c": 7.242}, "sites": [["Ca", "2a", 0, 0, 0], ["La", "2d", 0, 0, 0.5], ["Ni", "4i", 0, 0.3484, 0], ["Pt", "4l", 0, 0.5, 0.2949], ["Pt", "8m", 0.25, 0.25, 0.2819], ["B", "4j", 0, 0.3287, 0.5]], "relaxed_in": "r²SCAN", "starting_structure": "a calculated one from the Open Quantum Materials Database"}, "values": {"magnetic_order": "antiferromagnetic", "kind_of_order_is_decided_in_this_method": true, "net_moment_μB_per_formula_unit": 0.0, "site_moments_μB": {"Ni": [0.65, -0.65], "Pt2": [0.03, -0.03]}, "with_spin_orbit": {"sizes_of_spin_moments_μB": {"Ni": 0.64}}, "without_it_on_the_same_k_points": {"sizes_of_spin_moments_μB": {"Ni": 0.65}}, "list_of_orders": [{"order": "the ground state's order (spins opposed in 1/3 of the Ni–Ni pairs at 3.17 Å and none at 7.24 Å)", "energy_meV_per_magnetic_atom": -6.0}, {"order": "spins opposed in 2/3 of the Ni–Ni pairs at 3.17 Å and none at 7.24 Å", "energy_meV_per_magnetic_atom": -1.8}, {"order": "parallel spins", "energy_meV_per_magnetic_atom": 0}, {"order": "spins opposed in none of the Ni–Ni pairs at 3.17 Å and all at 7.24 Å", "energy_meV_per_magnetic_atom": 3.8}, {"order": "spins opposed in all of the Ni–Ni pairs at 3.17 Å and none at 7.24 Å (0.5 μB on Ni)", "energy_meV_per_magnetic_atom": 11.2}]}, "ground_state": {"method": "r²SCAN", "program": "dft", "energy_above_hull_meV_per_atom": 109}, "notes_on_the_results": {"notes": ["By their coarse meshes of k-points, the list's energies can be several meV off.", "The crystal's relaxation began in space group P6/mmm with 12 atoms in the primitive cell, and didn't keep that symmetry.", "Spins are opposed in all of the Ni–Ni pairs at 2.87 Å and in none at 3.32 Å. The spins form alternating (120) layers, 1.8 Å apart. In the usual hexagonal axes of the undistorted crystal, they are (210) layers.", "This is the lowest state found from nine collinear starts. The list's distances and energies, per Ni, are from rougher runs with fewer k-points, on the structure relaxed from parallel spins. With the two compared states relaxed and with the full k-points, this state lies 16.2 meV per Ni below parallel spins. The list leaves out further states, from +10.8 up.", "This order ends lower than in the list, after a relaxation that shifts atoms by up to 0.14 Å."]}}